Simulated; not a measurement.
{"reaction": "RhCp(CO)(CNMe) → RhCp(CNMe) + CO", "what": "Loss of CO from carbonyl(cyclopentadienyl)(methyl isocyanide)rhodium as a neutral molecule, in the gas", "ligands": {"Cp": "cyclopentadienyl", "CO": "carbonyl", "CNMe": "methyl isocyanide"}, "about": "Each species is calculated as one uncharged molecule in vacuum, in its lowest form found, whatever its form in a real solid, liquid or vapour. Molecules are chosen to fill series, and some have never been made.", "series": ["Loss of CO from MCp(CO)(CNMe) as a neutral molecule, in the gas", "Loss of CO from RhCp(CO)Z (Z neutral) as a neutral molecule, in the gas"], "method": {"program": "The DFT code, in Gaussian basis sets, with all electrons and scalar relativity (X2C).", "structures": "Shapes, conformers and spins were searched with the learned potential OrbMol-v2. The lowest few of each spin were then relaxed in PBE0-D3(BJ), which also gave the harmonic vibrations. That used x2c-TZVPPall on C and H, and the energies' basis on other atoms.", "energies": "Single points on those structures, each with a search for lower electronic states, in x2c-TZVPPall (quadruple zeta from K on) with added diffuse functions, and with no counterpoise correction. Open shells are unrestricted, and so is a singlet where that lowers it. Each species has the spin that is lowest in ωB97M-V, which is the main method. ωB97M(2) is a double hybrid. Its second-order term can fail badly for a partly filled d shell, above all in the first row.", "CCSD(T)": "On restricted Hartree–Fock orbitals, in x2c-TZVPPall, plus MP2's change on going to x2c-QZVPPall with added diffuse functions. Hf to Hg instead have cc-pwCVTZ-PP and cc-pwCVQZ-PP, with core potentials. The valence is correlated, with any shells just under it, and the rest is frozen. It isn't extrapolated to a complete basis.", "thermal_terms": "An ideal gas at 1 bar, of rigid rotors with PBE0-D3(BJ)'s unscaled harmonic vibrations. The entropy of modes under about 100 cm⁻¹ is damped by Grimme's formula. Only one conformer counts, so entropies and free energies of floppy molecules are rough. All the methods share these terms, and the spin–orbit shift.", "charges_and_bond_orders": "Intrinsic charges and spin populations come from the DFT code's own form of intrinsic atomic orbitals, and bond orders are Wiberg–Mayer indices in similar orbitals.", "spin_orbit_coupling": "Its shift is that of self-consistent two-component PBE0, in a triple-zeta basis with spin–orbit core potentials on heavy atoms. A light degenerate radical has its first-order lowering instead, and a free F, Cl or Br atom has its hydride's shift plus that lowering (an atom's from the DFT code's built-in PBE atom)."}, "check_against_measurements": "This reaction counts as unchecked, as the check had too few cases like it. On 25 measured binding enthalpies of neutral ligands (mostly CO on transition metals, and amines and ethers on group 13), ωB97M-V is off by a mean of 13 kJ/mol (12%), and misses the marks that were set beforehand.", "check_of_the_search": "Of 139 random reactions that were searched again, with 2.5 times the effort and other random starts, 0 of 263 species and 2 of 32 saddles came out over 4 kJ/mol lower. The largest fall in a barrier was 41 kJ/mol (13%). The reaction enthalpies moved by a mean of 0.1 kJ/mol (0.04%). That leaves out 1 whose repeat hadn't ended.", "doubts": ["Some of these results are doubtful; see the notes after them."], "products_less_reactants": {"enthalpy_at_298_K_kJ_per_mol": {"ωB97M-V": 219.0, "PBE0-D3(BJ)": 245.2, "r²SCAN-D4": 258.6, "ωB97M(2)": 253.9, "CCSD(T)": 243.0}, "agreement": "The 5 values agree on its sign. They span 40 kJ/mol, or 18% of ωB97M-V's.", "its_parts_kJ_per_mol": {"ωB97M-V electronic energy": 228.7, "spin–orbit shift": -1.1, "PBE0-D3(BJ) zero-point energy": -12.4, "heating to 298 K": 3.7}, "PBE0-D3(BJ)_entropy_at_298_K_J_per_mol_K": 160, "ωB97M-V_Gibbs_energy_at_1_bar_kJ_per_mol": {"298 K": 171, "500 K": 138, "700 K": 104}, "D3(BJ)_dispersion's_part_of_PBE0's_value_kJ_per_mol": 9.3}, "the_broken_bond_in_PBE0-D3(BJ)": {"ligand": "CO", "distances_Å": {"Rh–C": 1.829}, "bond_order": 1.1, "relaxed_force_constant_N_per_m": 355, "ligand's_intrinsic_charge_e": -0.13, "ligand's_Bader_charge_e": -0.19, "electronic_energy_to_part_the_unrelaxed_fragments_kJ_per_mol": 268, "their_relaxation_afterwards_kJ_per_mol": {"the rest": -10, "the ligand": -3}}, "ceilings_on_the_rate": {"method": "A rough ceiling, as no path was searched: the equilibrium constant, times the rate at which the two products would rejoin if every collision of hard spheres 5 Å across did so, and at most kT/h. A barrier to rejoining, a change of spin or the need to line up makes the real rate lower, perhaps by powers of ten. It's the forward rate alone, in the high-pressure limit, so a small molecule at a reactor's pressure can be far slower, and a surface far faster. The rates aren't checked against measurements, and an error of 10 kJ/mol changes one 8-fold at 300 °C. The methods share their entropies, whose error can be tenfold too, and isn't in the spread.", "200 °C": {"log10_of_the_rate_per_s": {"ωB97M-V": -5.8, "PBE0-D3(BJ)": -8.7, "r²SCAN-D4": -10.2, "ωB97M(2)": -9.7, "CCSD(T)": -8.5}, "spread_across_methods_in_powers_of_ten": 4.4, "in_ωB97M-V": {"set_by": "the products' parting", "ΔH_kJ_per_mol": 218, "log10_of_the_prefactor_of_exp(−ΔH/RT)_per_s": 18.3}}, "300 °C": {"log10_of_the_rate_per_s": {"ωB97M-V": -1.6, "PBE0-D3(BJ)": -4.0, "r²SCAN-D4": -5.2, "ωB97M(2)": -4.8, "CCSD(T)": -3.8}, "spread_across_methods_in_powers_of_ten": 3.6, "in_ωB97M-V": {"set_by": "the products' parting", "ΔH_kJ_per_mol": 218, "log10_of_the_prefactor_of_exp(−ΔH/RT)_per_s": 18.3}}, "400 °C": {"log10_of_the_rate_per_s": {"ωB97M-V": 1.4, "PBE0-D3(BJ)": -0.7, "r²SCAN-D4": -1.7, "ωB97M(2)": -1.3, "CCSD(T)": -0.5}, "spread_across_methods_in_powers_of_ten": 3.1, "in_ωB97M-V": {"set_by": "the products' parting", "ΔH_kJ_per_mol": 217, "log10_of_the_prefactor_of_exp(−ΔH/RT)_per_s": 18.2}}}, "species": [{"species": "RhCp(CO)(CNMe)", "name": "carbonyl(cyclopentadienyl)(methyl isocyanide)rhodium", "formula": "C8H8NORh", "spin": "singlet", "spins_tried": ["singlet", "triplet"], "starts_relaxed": {"by the learned potential": 38, "by DFT, until clearly higher": 2}, "in_PBE0-D3(BJ)": {"bonds_to_the_centre": [{"ligand": "Cp", "count": 1, "binds": "by 5 of its 5 possible donor atoms", "distances_Å": {"Rh–C": [2.24, 2.249, 2.291, 2.295, 2.3]}, "sum_of_those_bonds'_orders": 0.93, "ligand's_intrinsic_charge_e": -0.44}, {"ligand": "CO", "count": 1, "distances_Å": {"Rh–C": 1.829}, "bond_order": 1.1, "relaxed_force_constant_N_per_m": 355, "ligand's_intrinsic_charge_e": -0.13}, {"ligand": "CNMe", "count": 1, "distances_Å": {"Rh–C": 1.885}, "bond_order": 0.89, "relaxed_force_constant_N_per_m": 294, "ligand's_intrinsic_charge_e": 0.05}], "angles_degrees": {"C–Rh–C": [88], "C–Rh–Cp": [134, 138]}, "centre's_charge_e": {"intrinsic": 0.52, "Bader": 0.45}, "dipole_moment_D": 4.02, "highest_filled_level_eV": -5.25, "orbital_gap_eV": 4.85, "zero_point_energy_kJ_per_mol": 368.1, "entropy_at_298_K_J_per_mol_K": 470, "strongest_harmonic_infrared_bands_[cm⁻¹,km/mol]": [[797, 82], [1450, 63], [2076, 978], [2272, 1210], [3050, 54]], "atoms_Å": "Rh 0.000 0.000 0.000; C 0.479 0.292 2.178; C 0.689 1.560 1.542; C -0.541 1.980 1.019; C -1.516 0.975 1.330; C -0.897 -0.030 2.113; H 1.238 -0.285 2.684; H 1.630 2.081 1.466; H -0.724 2.886 0.463; H -2.563 1.021 1.074; H -1.372 -0.903 2.528; C -0.814 -0.288 -1.612; O -1.308 -0.483 -2.629; C 1.435 -1.057 -0.612; N 2.326 -1.716 -0.979; C 3.412 -2.483 -1.427; H 3.111 -3.090 -2.281; H 4.237 -1.835 -1.730; H 3.758 -3.145 -0.632"}}, {"species": "RhCp(CNMe)", "name": "(cyclopentadienyl)(methyl isocyanide)rhodium", "formula": "C7H8NRh", "spin": "triplet", "⟨S²⟩_in_ωB97M-V": 2.006, "spins_tried": ["singlet", "triplet"], "electronic_energies_of_other_low_spins_over_this_one_kJ_per_mol": {"broken-symmetry singlet (a mixture of spins, with ⟨S²⟩ = 0.31 in ωB97M-V)": {"ωB97M-V": 3.8, "PBE0-D3(BJ)": 6.0, "r²SCAN-D4": 8.0, "ωB97M(2)": -0.9}}, "starts_relaxed": {"by the learned potential": 98, "by DFT, until clearly higher": 2}, "in_PBE0-D3(BJ)": {"bonds_to_the_centre": [{"ligand": "Cp", "count": 1, "binds": "by 5 of its 5 possible donor atoms", "distances_Å": {"Rh–C": [2.237, 2.258, 2.258, 2.296, 2.296]}, "sum_of_those_bonds'_orders": 1.31, "ligand's_intrinsic_charge_e": -0.44}, {"ligand": "CNMe", "count": 1, "distances_Å": {"Rh–C": 1.921}, "bond_order": 0.91, "relaxed_force_constant_N_per_m": 239, "ligand's_intrinsic_charge_e": 0.0}], "angles_degrees": {"C–Rh–Cp": [140]}, "centre's_charge_e": {"intrinsic": 0.44, "Bader": 0.35}, "centre's_intrinsic_spin_population": 1.42, "dipole_moment_D": 3.76, "highest_filled_level_eV": -4.64, "orbital_gap_eV": 2.82, "zero_point_energy_kJ_per_mol": 342.4, "entropy_at_298_K_J_per_mol_K": 433, "strongest_harmonic_infrared_bands_[cm⁻¹,km/mol]": [[789, 78], [1025, 32], [1449, 70], [2236, 1428], [3049, 58]], "atoms_Å": "Rh 0.000 0.000 0.000; C 1.964 -0.726 -0.786; C 2.228 0.355 0.099; C 1.652 1.528 -0.453; C 1.032 1.175 -1.680; C 1.224 -0.214 -1.886; H 2.300 -1.744 -0.664; H 2.776 0.297 1.026; H 1.678 2.512 -0.013; H 0.501 1.845 -2.339; H 0.874 -0.781 -2.734; C -1.632 0.835 0.573; N -2.594 1.422 0.884; C -3.743 2.141 1.248; H -4.330 1.571 1.971; H -3.464 3.096 1.697; H -4.360 2.334 0.369"}}, {"species": "CO", "name": "carbon monoxide", "formula": "CO", "smiles": "[C-]#[O+]", "spin": "singlet"}], "notes_on_the_results": {"doubts": ["In ωB97M-V the broken-symmetry singlet (a mixture of spins, with ⟨S²⟩ = 0.31 in ωB97M-V) of RhCp(CNMe) is only 4 kJ/mol higher, which is too little to be sure of its spin."]}, "run_times": ["search over shapes, conformers and spins, with the learned potential OrbMol-v2, 3 runs (2 to 19 atoms): 11 to 178 s each on 4 vCPUs (AMD EPYC, Intel Xeon).", "PBE0-D3(BJ) relaxations and vibrations, in the DFT code, 2 runs (17 to 19 atoms): 414 to 763 s each on 8 vCPUs (AMD EPYC).", "single points in four functionals, with PBE0's charges and bond orders, in the DFT code, 3 runs (17 to 19 atoms): 196 to 401 s each on 8 vCPUs (AMD EPYC).", "PBE0-D3(BJ) relaxations and vibrations, in the DFT code (2 atoms): 6 s on 4 vCPUs (AMD EPYC).", "single points in four functionals, with PBE0's charges and bond orders, in the DFT code (2 atoms): 9 s on 4 vCPUs (AMD EPYC).", "PBE0 single points without and with spin–orbit coupling, in the DFT code, 2 runs (17 to 19 atoms): 14 to 177 s each on 8 vCPUs (AMD EPYC, Intel Xeon).", "CCSD(T) in a triple-zeta basis, and MP2 in a quadruple-zeta one, in the DFT code (19 atoms): 25 s on one H200.", "CCSD(T) in a triple-zeta basis, and MP2 in a quadruple-zeta one, in the DFT code (17 atoms): 87 s on one H100.", "PBE0 single points without and with spin–orbit coupling, in the DFT code (2 atoms): 3 s on 4 vCPUs (AMD EPYC).", "CCSD(T) in a triple-zeta basis, and MP2 in a quadruple-zeta one, in the DFT code (2 atoms): 3 s on 4 vCPUs (AMD EPYC).", "PBE0-D3(BJ) single points of the two unrelaxed fragments, in the DFT code (17 atoms): 15 s on 8 vCPUs (AMD EPYC)."]}